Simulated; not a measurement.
{"formula": "Ba2SrCa3Te6", "space_group": "C2/m", "property": "Seebeck coefficient against doping and temperature", "of": {"carriers": "electrons"}, "method": {"name": "Boltzmann equation at a constant relaxation time, on r²SCAN's bands with spin–orbit coupling and without rVV10", "program": "The DFT code and BoltzTraP2 26.3.1", "known_error": "In our only tests with gaps over 1 eV in r²SCAN, on three oxides and TiCoSb, whose gaps reach 2.2 eV, it fell short of all 14 measured coefficients, typically by a third. Our checks add no k-points between the lines that a note describes, so a value can occasionally be off by several times what they show, above all where many bands cross near an edge, as in a supercell."}, "notes": ["Each mass is that of one parabolic band with as many electrons and the same conductivity or Seebeck coefficient.", "The values without an axis are for grains of all orientations side by side. In so low a symmetry the axes are the conductivity's principal ones, which are found anew at each doping and temperature.", "While one sign of carrier conducts, the coefficient depends on how the relaxation time changes with energy, and not on its length. The second set of values has scattering in proportion to the density of states, which in doped crystals missed measurements by more, nearly always falling short, and sometimes had the wrong sign.", "The highest power factor is sought among the dopings of 10¹⁷ to 10²¹ per cm³ that give the coefficient the carriers' own sign, and leave the Fermi level within 0.5 eV of the gap.", "Doping only moves the Fermi level in the static crystal's bands, which is crude at 10²¹ per cm³. Phonon drag and polarons are left out, and whether the crystal can be so doped or so heated isn't calculated.", "The remaining notes are on the crystal's structure and ground state.", "The gap in r²SCAN+rVV10 is typically 20 to 30% too narrow, by our tests.", "With spin–orbit coupling a gap in r²SCAN+rVV10 is usually too narrow, so it needn't be nearer the real one than the gap without."], "values": {"net_doping_per_cm3": [1e+18, 1e+19, 1e+20, 1e+21], "seebeck_coefficient_microvolt_per_K": {"300 K": [-486, -291, -120, -26], "600 K": [-578, -380, -192, -56], "900 K": [-630, -432, -239, -83]}, "seebeck_coefficient_with_scattering_by_density_of_states_microvolt_per_K": {"300 K": [-428, -238, -84, -13], "600 K": [-526, -330, -149, -30], "900 K": [-580, -383, -193, -49]}, "seebeck_coefficient_by_axis_microvolt_per_K": {"best conducting": {"300 K": [-481, -287, -118, -28], "600 K": [-576, -379, -192, -56], "900 K": [-630, -432, -240, -86]}, "second": {"300 K": [-482, -288, -119, -28], "600 K": [-577, -380, -192, -58], "900 K": [-631, -433, -241, -81]}, "third": {"300 K": [-496, -299, -122, -20], "600 K": [-580, -383, -192, -53], "900 K": [-628, -430, -236, -82]}}, "conductivity_over_relaxation_time_1e18_per_ohm_m_s": {"300 K": [0.075, 0.75, 7.3, 60], "600 K": [0.072, 0.72, 7.1, 60], "900 K": [0.069, 0.69, 6.8, 60]}, "conductivity_over_relaxation_time_by_axis_1e18_per_ohm_m_s": {"best conducting": {"300 K": [0.08, 0.79, 7.6, 66], "600 K": [0.075, 0.75, 7.3, 65], "900 K": [0.072, 0.72, 7.1, 64]}, "second": {"300 K": [0.078, 0.78, 7.4, 64], "600 K": [0.074, 0.74, 7.2, 64], "900 K": [0.071, 0.71, 7.0, 63]}, "third": {"300 K": [0.066, 0.67, 6.8, 50], "600 K": [0.067, 0.67, 6.6, 52], "900 K": [0.064, 0.64, 6.3, 52]}}, "undoped_seebeck_coefficient_microvolt_per_K": {"900 K": -269}, "undoped_seebeck_coefficient_with_scattering_by_density_of_states_microvolt_per_K": {"900 K": -127}, "undoped_seebeck_coefficient_by_axis_microvolt_per_K": {"best conducting": {"900 K": -284}, "second": {"900 K": -288}, "third": {"900 K": -232}}, "undoped_conductivity_over_relaxation_time_1e18_per_ohm_m_s": {"900 K": 0.00034}, "undoped_conductivity_over_relaxation_time_by_axis_1e18_per_ohm_m_s": {"best conducting": {"900 K": 0.00035}, "second": {"900 K": 0.00034}, "third": {"900 K": 0.00032}}, "undoped_carriers_of_each_sign_per_cm3": {"900 K": 3000000000000000.0}, "fermi_level_above_the_conduction_band_bottom_eV": {"300 K": [-0.07, -0.01, 0.08, 0.36], "600 K": [-0.21, -0.09, 0.05, 0.35], "900 K": [-0.37, -0.19, 0.01, 0.34]}, "conductivity_mass_in_electron_masses": {"300 K": [0.38, 0.38, 0.39, 0.47], "600 K": [0.39, 0.39, 0.4, 0.47], "900 K": [0.41, 0.41, 0.41, 0.47]}, "seebeck_mass_in_electron_masses": {"300 K": [0.94, 0.95, 0.97, 0.87], "600 K": [0.96, 0.96, 0.97, 0.94], "900 K": [0.96, 0.96, 0.96, 0.97]}, "highest_power_factor_over_relaxation_time_1e10_W_per_m_K2_s": {"300 K": 10, "600 K": 28, "900 K": 48}, "doping_at_that_power_factor_per_cm3": {"300 K": 9e+19, "600 K": 2e+20, "900 K": 3e+20}, "seebeck_coefficient_at_that_power_factor_microvolt_per_K": {"300 K": -129, "600 K": -142, "900 K": -148}, "gap_of_these_bands_eV": 1.61}, "structure": {"cell": {"a": 20.435, "b": 4.68, "c": 9.386, "beta": 103.44}, "sites": [["Ba", "4i", 0.3341, 0, 0.6683], ["Sr", "2a", 0, 0, 0], ["Ca", "2c", 0, 0, 0.5], ["Ca", "4i", 0.3332, 0, 0.1655], ["Te", "4i", 0.1607, 0, 0.5979], ["Te", "4i", 0.1691, 0, 0.0669], ["Te", "4i", 0.4941, 0, 0.2545]], "relaxed_in": "r²SCAN+rVV10", "starting_structure": "a calculated one from the Alexandria database"}, "ground_state": {"method": "r²SCAN+rVV10", "program": "dft", "energy_above_hull_meV_per_atom": 24, "magnetic_order": "none"}, "notes_on_the_results": {"notes": ["The bands have a gap of 1.61 eV, against a gap of 1.87 eV without spin–orbit coupling.", "Within 0.3 eV of their bottom, the conduction bands have minima at the zone-boundary point k = (1, 0, 0) (one valley) and at the zone-boundary point k = (0.5, 0.5, 0) (2 valleys, 0.01 eV higher). Here k is in the reciprocal axes of the conventional cell. Valleys with a barrier of under 15 meV between them count as one. Where two bands cross, the interpolation can make the crossing look like a valley.", "The sums count the calculated bands' states within 1.2 eV of the band edges, with BoltzTraP2's limit on the Fermi function's argument (fd._FD_XMAX) set to 60. For the second set, our script finds the mean squared velocity at each energy in bins of 0.005 meV, on up to eight randomly shifted k-meshes.", "BoltzTraP2 interpolated the bands from 1,468 k-points that symmetry leaves distinct, and misses further points near the edges by about 1 meV. The crystal's lattice planes lie up to 9.9 Å apart, so each k-point near a band edge was put on a line of 16 across the zone, at right angles to those planes. As a check, the sums were repeated with lines of half as many, and with a Fourier series that is smoother from one line to the next, each time with other random shifts. That changes the given tables of Seebeck coefficients and conductivities by 5% or less, with a coefficient's size taken as at least 86 μV/K and at most 500.", "The undoped values hang on the gap, and the coefficient above all on the assumption that electrons and holes have the same relaxation time. At 900 K they hold only for a perfect crystal, since a real one's defects can outnumber so few carriers. At 300 and 600 K so few carriers cross the gap that they aren't given."]}, "run_times": {"this_property": ["r²SCAN single point, 2 runs (12 atoms): 15 s (24 k-points) and 35 s (96 k-points) on 4 vCPUs (AMD EPYC).", "r²SCAN single point with band energies, 2 runs (12 atoms, 24 k-points): 14 s (bands at 54 k-points) and 16 s (bands at 74 k-points) on 16 vCPUs (AMD EPYC).", "r²SCAN single point with band energies (12 atoms, 24 k-points, bands at 11 k-points): 16 s on 4 vCPUs (AMD EPYC).", "r²SCAN+SOC single point with band energies, 4 runs (12 atoms, 24 k-points): from 24 s (bands at 33 k-points) to 3.4 min (bands at 127 k-points) on 16 vCPUs, summing to 7.2 min.", "r²SCAN+SOC single point with band energies, 5 runs (12 atoms, 24 k-points): from 3.2 min (bands at 215 k-points) to 5.9 min (bands at 214 k-points) on 16 vCPUs (Intel Xeon), summing to 23 min.", "BoltzTraP2, band interpolation and Boltzmann transport, 3 runs (12 atoms, 11 bands): from 14 s (742 irreducible k-points) to 26 s (1,468 irreducible k-points) on 4 vCPUs (AMD EPYC), summing to 60 s.", "BoltzTraP2, band interpolation and search for valleys (12 atoms, 11 bands, 402 irreducible k-points): 2 s on 4 vCPUs (Intel Xeon).", "Together these used 8.4 vCPU-hours."]}}